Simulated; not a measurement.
{"step": "CH3N(CH2)CH2* → CH3N(CH)CH2* + H*", "face": "Ni₂Al₃(10-11)", "about": "Part of a network of reactions for the thermal atomic layer deposition of Ni2Al3 on itself. The slab was cut from the crystal at rev-vdW-DF2's lattice (a = 4.023, c = 4.895 Å), and is 8.5 Å thick, with its lowest 56% of atoms held and Al outermost. In rev-vdW-DF2 it had the lowest surface energy of 27 endings of 9 low-index faces that aren't polar, each in its smallest cell, at chemical potentials midway between those of the film's equilibria with its two neighbouring solids. In rev-vdW-DF2's tests of this slab with Cl, CO and an adatom, a finer k-mesh than the energies' moved an energy of adsorption by up to 0.01 eV (0.9%), a wider cell (where the site was the same) by 0.01 eV (0.9%), and more held layers by 0.04 eV (2.9%), where the percentages are of those energies' mean size.", "method": "Plane-wave PAW DFT in our DFT code. rev-vdW-DF2 made the structures and vibrations, from starts that learned potentials proposed, and r²SCAN+rVV10, optB88-vdW and RPBE are single points on those structures. optB88-vdW is close kin to rev-vdW-DF2, so their agreement shows little, and RPBE has no dispersion, so it binds large fragments too weakly. A star marks what is adsorbed. Each fragment is alone in its cell on a clean face, where a film that grows is crowded and rough. Energies are electronic, with no zero-point energy unless they say so. The slab is Al60Ni30, with its lowest 50 atoms held, in a cell of 1.21 nm² by 27.5 Å, with a dipole correction. Its k-mesh is 2×2 shifted for structures and 3×3 for energies, which are extrapolated from a Gaussian smearing of 0.2 eV. Each energy had a search for lower electronic states. rev-vdW-DF2's also tested for a magnet, and the other methods have spin only where it found one. Wavenumbers are with the slab held still, so by the reduced mass the stretch of a bond to one of its atoms is too low, by up to about half where that atom is much the lighter. Reactants and products are each at their lowest found, and apart, from runs that aren't among those timed here. Atoms count as bonded within 1.22 times the sum of their covalent radii plus 0.1 Å, and hollows of different stacking aren't told apart.", "search": "The learned potential PET-MAD began 18 scans and 40 guesses with the bonds half made, and refined the lowest, which it also tried at 24 other places. Another learned potential climbed from 32 copies of the lowest tops. DFT tried 2 of the lowest paths, and a lower one may exist. Moves between sites and conformers are taken to be faster than the step. One calculator jumped between all these structures, which is the likely cause of any warning on its trajectory's energy.", "known_errors": ["Against 15 barriers of small molecules on Ru, Rh, Ir and NiAl, derived from measurements (three are those of functionals that match molecular beams, one of them RPBE), the mean absolute error was 0.41 eV (46% of the mean size) in rev-vdW-DF2, 0.50 (55%) in r²SCAN+rVV10, 0.35 (39%) in optB88-vdW and 0.16 (18%) in RPBE. On average rev-vdW-DF2 put the 7 from the gas 0.56 eV (77%) too low, the 5 splittings on the surface 0.29 eV (31%) too low and the 3 recombinations 0.28 eV (22%) too high. In rev-vdW-DF2, 29 differences between them of over 0.2 eV (0.87 on average) were 58% off, and 86% had the right sign. So rev-vdW-DF2 missed our pass mark (0.2 eV and 25%, with differences under 50% off and 85% right in sign). RPBE met it. Trends between faces are barely tested. No measured case had a halogen, a precursor or a large ligand, or was on Mo or a silicide.", "A random 162 steps were searched again on PET-MAD alone, about three times as hard and from another seed. In rev-vdW-DF2 its top was over 0.1 eV lower (about 14% of a typical barrier) in 24, and that much higher in 11. Only 10 of the lower ones were converged saddles that lead to the products, and those were at most 0.5 eV lower.", "As a test of the program alone, VASP made r²SCAN+rVV10 single points on the same structures for 1099 steps of smaller fragments without spin. Its barriers differed from our DFT code's by a mean 0.004 eV (0.6% of their mean size), and by at most 0.03."], "outcome": "The top is a saddle that was converged on DFT's forces, with a negative curvature along its mode. DFT relaxations from its two sides gave the structures before and after it. Those could stop at 0.05 eV/Å, so either may be a shelf and no true minimum.", "top_above_the_reactants_eV": {"rev-vdW-DF2": 1.26, "r²SCAN+rVV10": 1.35, "optB88-vdW": 1.26, "RPBE": 1.09, "range": "0.26 eV, 21% of their mean size (0.09 eV without RPBE)"}, "reaction_energy_eV": {"rev-vdW-DF2": 0.28, "r²SCAN+rVV10": 0.24, "optB88-vdW": 0.24, "RPBE": 0.4, "range": "0.16 eV, 55% of their mean size (0.04 eV without RPBE)", "signs": "agree"}, "rates": {"about": "By transition-state theory, at kT/h over the highest in free energy of the top and the two sides, with no tunnelling, diffusion or count of equivalent paths. Where two fragments meet, a constant is per site, and is to be multiplied by both coverages. The adsorbate's atoms vibrate harmonically on a rigid slab, with imaginary modes and those under 50 cm⁻¹ raised to that, which understates the entropy of what is loosely bound.", "°C": [200, 300, 400], "forward": {"rev-vdW-DF2_zero_point_change_to_the_top_eV": -0.17, "rev-vdW-DF2_prefactor_over_the_top_at_300_°C_per_s": "5.7e+13", "log10_rate_constant_per_s": {"rev-vdW-DF2": [2.1, 4.2, 5.7], "r²SCAN+rVV10": [1.1, 3.4, 5.0], "optB88-vdW": [2.0, 4.2, 5.7], "RPBE": [3.9, 5.7, 7.0], "range": [2.8, 2.3, 2.0], "range_without_RPBE": [1.0, 0.8, 0.7]}}, "backward": {"rev-vdW-DF2_zero_point_change_to_the_top_eV": -0.02, "rev-vdW-DF2_prefactor_over_the_top_at_300_°C_per_s": "7.8e+13", "log10_rate_constant_per_s": {"rev-vdW-DF2": [3.5, 5.4, 6.7], "r²SCAN+rVV10": [2.2, 4.3, 5.8], "optB88-vdW": [3.1, 5.0, 6.4], "RPBE": [6.7, 8.0, 8.9], "range": [4.5, 3.7, 3.1], "range_without_RPBE": [1.3, 1.1, 0.9]}}}, "in_rev-vdW-DF2": {"apart": {"CH3N(CH2)CH2*": "C to 1 Al (×2); N to 1 Al", "CH3N(CH)CH2*": "C to 2 Al; N to 1 Al; C to 1 Al", "H*": "H to 1 Al"}, "along_the_path": {"before": {"eV_against_the_top_on_the_structures_mesh": -0.42, "parting_C1–H2_Å": 1.12, "bonded": "C to 1 Al (×2)"}, "top": {"eV_against_the_top_on_the_structures_mesh": 0.0, "parting_C1–H2_Å": 1.64, "bonded": "C to 1 Al (×2); H to 1 Al"}, "after": {"eV_against_the_top_on_the_structures_mesh": -0.2, "parting_C1–H2_Å": 2.7, "bonded": "C to 1 Al (×2); H to 1 Al"}}, "at_the_top": {"bonds_to_the_slab_Å": {"C1–Al(s)": [2.03], "H2–Al(s)": [1.73], "C5–Al(s)": [2.04]}, "own_bonds_Å": {"C1–N4": 1.34, "N4–C5": 1.47, "N4–C8": 1.46}, "bader_charge_e": -1.52, "bader_charges_e": {"C1": -0.01, "N4": -1.09, "C5": -0.29, "C8": 0.33}, "work_function_eV": {"clean": 3.87, "with_it": 3.36}, "largest_move_of_a_slab_atom_Å": 0.3, "wavenumbers_cm-1": "592i 63 101 125 157 229 286 291 366 575 605 645 714 854 920 1052 1081 1108 1137 1187 1301 1329 1393 1410 1428 1438 1513 2870 2901 2911 2969 2984 3035", "structure_Å": "C1 0.00 0.00 2.09; H2 -0.51 1.51 1.73; H3 -0.90 -0.12 2.71; N4 1.11 0.03 2.83; C5 2.47 0.10 2.25; H6 3.06 -0.74 2.67; H7 2.95 1.02 2.64; C8 1.05 0.31 4.26; H9 0.05 0.08 4.65; H10 1.27 1.38 4.45; H11 1.80 -0.29 4.79; Al(s) -0.10 -0.62 0.16; Al(s) -0.68 2.22 0.15; Al(s) 2.69 0.15 0.22"}}, "run_times": ["a search for a fragment's poses with the learned potential PET-MAD (101 atoms): 572 s on 16 vCPUs (AMD EPYC).", "a search for a step's saddles with the learned potential PET-MAD (101 atoms): 1,431 s on 16 vCPUs (AMD EPYC).", "rev-vdW-DF2 search for a saddle and its ends in our DFT code, with the learned potential PET-MAD choosing the steps (101 atoms): 668 s on 16 vCPUs (AMD EPYC).", "rev-vdW-DF2 relaxation of a slab in our DFT code (90 atoms): 31 s on 16 vCPUs (AMD EPYC).", "rev-vdW-DF2 single point on a slab in our DFT code, with a search for lower electronic states, 3 runs (90 to 101 atoms): 22 to 587 s each on 16 vCPUs (AMD EPYC, Intel Xeon).", "r²SCAN+rVV10 single point on a slab in our DFT code, with a search for lower electronic states, 2 runs (90 to 101 atoms): 162 to 209 s each on 16 vCPUs (AMD EPYC, Intel Xeon).", "optB88-vdW single point on a slab in our DFT code, with a search for lower electronic states, 2 runs (90 to 101 atoms): 80 to 123 s each on 16 vCPUs (Intel Xeon).", "RPBE single point on a slab in our DFT code, with a search for lower electronic states, 2 runs (90 to 101 atoms): 41 to 205 s each on 16 vCPUs (AMD EPYC, Intel Xeon).", "searches for saddles and their ends with a learned potential, and not DFT (101 atoms): 19 s on one shared H100.", "rev-vdW-DF2 force constants of an adsorbate by finite differences in our DFT code, 2 runs (101 atoms): 713 to 839 s each on 16 vCPUs (AMD EPYC, Intel Xeon)."]}